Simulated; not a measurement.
{"material": "amorphous Si₆₀B₂₂Al₁₈ oxynitride with 41% N", "nominal_atomic_percent": {"Al": 7.22, "B": 8.82, "N": 24.56, "O": 35.34, "Si": 24.06}, "how_its_cells_were_made": "The learned potential PET-MAD-S 1.6 cooled 6 melts of about 99 atoms (starting temperature 3800 to 4400 K) at 100 to 120 K/ps, with its pressure corrected to DFT's, to 45% of their starting temperature, and then to 300 K in a few ps. VASP, in r²SCAN+rVV10 without spin, then relaxed each glass's atoms and volume at 0 K. Springs kept the hot anions from pairing. So fast a quench leaves more disorder than a real glass has, and the composition may really crystallise or unmix.", "caution": "Some of these results are doubtful; see the notes after them.", "cells": 6, "density": {"method": "The volume that VASP's r²SCAN+rVV10 gave after the learned potential's quench.", "known_error": "It was 4% from the measured density (root mean square) in 45 oxide glasses and dense films.", "g_per_cm3": 2.56}, "thermal_conductivity": {"method": "Calculated by the harmonic theory of Allen and Feldman, in r²SCAN+rVV10 without spin, by our plane-wave PAW DFT code. That relaxed each cell's atoms again at its volume, to 0.003 eV/Å, and found its force constants by perturbation theory, at 500 eV and Γ. They were interpolated to 4×4×4 wavevectors, with the long-ranged forces of the Born charges. A mode's diffusivity sums its couplings to the others by the heat flux, and we gave that sum's delta function a Gaussian's standard deviation of 1.7 to 1.9 meV, which is four spacings of the lower half of the modes. The modes have Bose–Einstein statistics, and the structure is frozen at every temperature. Anharmonicity, the long free paths of sound waves, any electrons' heat and a film's interfaces are left out.", "known_error": "It usually reads low, and it failed its check on films. For about 55 bulk oxide glasses at room temperature, it gave a median 0.8 of the measured value, and 0.65 to 1.1 for eight in ten. About a quarter of those were measured as diffusivities, which we multiplied by our own heat capacities. For 19 oxide and nitride films the median was 0.8 too, but that range was 0.5 to 1.6, and it predicted the changes between one laboratory's films no better than assuming none. In–Zn and In–Ga–Zn oxides read 0.45 to 0.75, and no oxide of Hf or Zr could be checked. Other temperatures are nearly unchecked, and the cold values can be much lower still, as Si₃N₄'s was at 100 K.", "numerical_tests": "In tests on three to fourteen oxide cells each, other k-points, a higher cutoff or HSE06 moved the value at 300 K by under 2%. Twice the atoms moved Al₂O₃'s by 2%, and SiO₂'s by −1 ± 8%. VASP's force constants, with our own sum, agreed within 3% in two cells.", "at_300_k_w_per_m_k": 1.01, "its_standard_error_over_the_cells": 0.04, "by_cell_at_300_k_w_per_m_k": {"1": 0.972, "2": 0.907, "3": 0.981, "4": 1.04, "5": 1.0, "6": 1.17}, "thermal_diffusivity_at_300_k_mm2_per_s": 0.526, "by_temperature_w_per_m_k": {"100 K": 0.421, "150 K": 0.637, "200 K": 0.799, "250 K": 0.92, "300 K": 1.01, "400 K": 1.14, "500 K": 1.22, "600 K": 1.27}}, "minimum_thermal_conductivity": {"method": "Cahill and Pohl's formula, for comparison, with the speeds of sound from Voigt's averages of VASP's r²SCAN+rVV10 elastic constants. For those a learned potential proposed how the ions follow a strain.", "known_error": "For about 75 oxides and nitrides, the value at 300 K was a median 1.0 times the measured one, and 0.7 to 1.6 for eight in ten. Such cells' Young's moduli average about a fifth under the measured ones, so the speeds are probably a tenth low.", "longitudinal_and_transverse_speeds_km_per_s": [7.89, 4.5], "at_300_k_w_per_m_k": 1.4, "at_high_temperature_w_per_m_k": 1.8}, "thermodynamics": {"method": "Our harmonic sums over the same r²SCAN+rVV10 modes of our DFT code, at constant volume.", "known_error": "They weren't checked against measurements. They leave out anharmonicity, expansion, the glass transition and the configurational entropy.", "heat_capacity_j_per_g_k": {"100 K": 0.222, "150 K": 0.381, "200 K": 0.522, "250 K": 0.645, "300 K": 0.749, "400 K": 0.909, "500 K": 1.02, "600 K": 1.09}, "vibrational_entropy_at_300_k_j_per_k_and_mole_of_atoms": 11.7, "zero_point_energy_mev_per_atom": 111.0}, "vibrations": {"method": "Our sums over the same harmonic r²SCAN+rVV10 modes and Allen–Feldman diffusivities of our DFT code, with the cells pooled. A participation ratio is 1 where all atoms share a mode's energy equally.", "known_error": "They weren't checked against measurements. In four cells of various glasses, VASP's wavenumbers agreed within about 5 cm⁻¹ (root mean square). So small a cell describes the lowest band poorly, and overstates a localised mode's participation ratio.", "columns": ["per cent of the modes", "their mean diffusivity in mm²/s", "per cent of the conductivity at 300 K", "their mean participation ratio at Γ", "per cent of the infrared intensity at Γ, by the Born charges of every cell"], "by_wavenumber_per_cm": {"0 to 200": [12.5, 0.848, 34.4, 0.43, 0.5], "200 to 400": [24.3, 0.574, 39.8, 0.46, 5.2], "400 to 600": [18.4, 0.4, 16.1, 0.42, 10.3], "600 to 800": [15.6, 0.274, 6.3, 0.31, 14.7], "800 to 1000": [13.1, 0.176, 2.0, 0.19, 28.9], "1000 to 1200": [10.8, 0.208, 1.1, 0.15, 23.8], "1200 to 1400": [3.5, 0.155, 0.2, 0.07, 9.7], "1400 to 1600": [1.4, 0.105, 0.0, 0.04, 4.8], "1600 to 1800": [0.1, 0.008, 0.0, 0.03, 0.3], "1800 to 2000": [0.2, 0.031, 0.0, 0.02, 1.4], "2000 to 2200": [0.1, 0.026, 0.0, 0.02, 0.3]}}, "dielectric_response": {"method": "Perturbation theory in r²SCAN+rVV10 by our DFT code, on a shifted 2×2×2 mesh, with the ions' part from the harmonic modes at Γ. One soft mode can dominate that part in a cell, so these are medians over every cell.", "known_error": "These weren't themselves checked against measurements. In 356 oxide cells both constants were a median 2% above those of a method in VASP, whose static constant erred by about 25% against measured oxides. That one was 1.6 to 1.8 times too high for five of nine films with much La or Zr, and only 0.4 to 0.6 of the four highest measured constants, those of Nb₂O₅, SrTa₂O₆, LaLuO₃ and a bismuth borate.", "electronic_dielectric_constant": 2.93, "static_dielectric_constant": 5.9, "mean_born_charges_e": {"Al": 2.72, "B": 2.08, "N": -2.1, "O": -1.78, "Si": 3.19}}, "notes_on_the_results": {"caution": ["In these cells, as last relaxed in r²SCAN+rVV10 by our DFT code, boron has only two neighbours within 2 Å at 6 of 53 sites. The learned potential's fast quench often leaves such atoms, which a real glass needn't have. In r²SCAN+rVV10, cells with them typically have a harmonic mode at 1,800 to 2,100 cm⁻¹, which cells without them lack."]}, "run_times": ["r²SCAN+rVV10 relaxation, perturbation theory with a field and Allen–Feldman sums in our DFT code, 6 runs (97 to 102 atoms): 269 to 436 s each on 16 vCPUs (AMD EPYC)."]}